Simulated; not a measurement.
{"formula": "MgAu2Zn4", "space_group": "P4_2/mnm", "property": "electric field gradients and quadrupole couplings", "method": {"name": "r²SCAN", "program": "dft", "known_error": "These runs use's own PAW data, which differ from the ground state's."}, "notes": ["The gradients are for atoms at rest. Vzz is the tensor's principal value of largest size. A coupling is the size of eQVzz/h, for the isotope's tabulated quadrupole moment Q (Stone, IAEA, INDC(NDS)-0833, 2021).", "Spin–orbit coupling is left out, which can move the gradients at and beside Au. In our tests it moved some heavy elements' by next to nothing, and Bi's in Bi₂Se₃ by over half."], "caution": "Some of these results are doubtful; see the notes after them.", "values": {"sites": {"Mg": {"Vzz_1e21_V_per_m2": 2.43, "asymmetry": 0.17, "isotope": "25Mg", "quadrupole_coupling_size_MHz": 11.7, "highest_NQR_line_MHz": 3.49}, "Au": {"Vzz_1e21_V_per_m2": 26.7, "asymmetry": 0.06, "Vzz_axis": "at right angles to c", "isotope": "197Au", "quadrupole_coupling_size_MHz": 354, "highest_NQR_line_MHz": 177}, "Zn": {"Vzz_1e21_V_per_m2": 4.59, "asymmetry": 0.36, "isotope": "67Zn", "quadrupole_coupling_size_MHz": 13.5, "highest_NQR_line_MHz": 3.96}}}, "structure": {"cell": {"a": 7.435, "c": 4.218}, "sites": [["Mg", "2a", 0, 0, 0], ["Au", "4f", 0.3221, 0.3221, 0], ["Zn", "8i", 0.129, 0.6163, 0]], "relaxed_in": "r²SCAN", "starting_structure": "a calculated one from the Alexandria database"}, "ground_state": {"method": "r²SCAN", "program": "dft", "energy_above_hull_meV_per_atom": 24, "magnetic_order": "none"}, "notes_on_the_results": {"notes": ["Among the atoms of Au, Vzz lies along 2 different directions.", "By Löwdin's projections in the DFT code, Au's d orbitals hold 9.80 electrons, and dxy + dx²−y² − (dxz + dyz)/2 − dz² is −0.05, with z along the axis of Vzz. These counts move charge from anions to cations, so they compare only between sites with like neighbours, and to about 0.03 electron. A positive imbalance makes Vzz more positive, but uneven p orbitals, which aren't counted, often outweigh it.", "The gradient at Au is less sure than the known error says. Those of linear gold(I) were 11 to 38% too small, and those of square-planar gold(III) up to 1.9 mm/s off, most of all where the measured one is near zero.", "At Mg and Zn, a coarser mesh of k-points may change the gradient by up to a quarter, or by 0.04 × 10²¹ V/m² where it is small."]}, "run_times": {"this_property": ["r²SCAN single point with electric field gradients (14 atoms, 784 k-points): 76 s on 4 vCPUs (Intel Xeon).", "r²SCAN single point with electric field gradients on a coarser k-mesh as a check (14 atoms, 384 k-points): 33 s on 4 vCPUs (Intel Xeon).", "r²SCAN single point (14 atoms, 384 k-points): 43 s on 4 vCPUs (AMD EPYC).", "Together these used 10 vCPU-minutes."]}}